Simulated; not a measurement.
{"formula": "BaAgP3O9", "space_group": "P2_12_12_1", "property": "dielectric response", "method": {"name": "r²SCAN perturbation theory, at 0 K", "program": "dft", "known_error": "In our tests against measurements, in r²SCAN, electronic permittivities under 5, in transition metals' compounds, were typically 10% off (4 crystals), and static ones under 20 were 4% off (85, mostly measured at room temperature)."}, "notes": ["The indices and the reflectance, at normal incidence, hold well below the gap and above the vibrations, and the polarisability is by Clausius and Mossotti's relation. A single permittivity is a mean over directions, and the single index and the reflectance follow from the mean electronic permittivity. The principal indices are listed lowest first, and the birefringence is their spread.", "Tensors have x along a and y in the plane of a and b, and a Born tensor is that of the atom at its site's listed position, with a row for each direction of the field. An element's sites are numbered in the structure's order.", "The listed frequencies are harmonic, at Γ and transverse, with each degenerate set given once. Stability away from Γ wasn't calculated.", "The static permittivity is for a cell that keeps its shape, so it leaves out any part from a piezoelectric strain.", "The remaining notes are on the crystal's structure and ground state.", "r²SCAN puts Cu's and Ag's filled d levels too high, so such a compound's gap is typically 0.8 to 1.5 eV too narrow, and can close."], "structure": {"cell": {"a": 5.91, "b": 11.113, "c": 12.358}, "sites": [["Ag", "4a", 0.1029, 0.0166, 0.3665], ["Ba", "4a", 0.0958, 0.3904, 0.4187], ["P", "4a", 0.0896, 0.2956, 0.6854], ["P", "4a", 0.1055, 0.6537, 0.6432], ["P", "4a", 0.1113, 0.9138, 0.6317], ["O", "4a", -0.0075, 0.0627, 0.9308], ["O", "4a", 0.0139, 1.001, 0.5526], ["O", "4a", 0.0837, 0.1797, 0.763], ["O", "4a", 0.0766, 0.4021, 0.7732], ["O", "4a", 0.1062, 0.7815, 0.5806], ["O", "4a", 0.1154, 0.7979, 0.886], ["O", "4a", 0.1633, 0.0587, 0.1796], ["O", "4a", 0.1733, 0.3673, 0.1978], ["O", "4a", 0.1886, 0.6994, 0.1287]], "relaxed_in": "r²SCAN", "starting_structure": "a measured one from the Crystallography Open Database"}, "values": {"static_permittivity": 6.83, "electronic_permittivity": 2.67, "ionic_permittivity": 4.16, "refractive_index": 1.63, "principal_refractive_indices": [1.632, 1.633, 1.639], "birefringence": 0.007, "reflectance_below_the_gap": 0.058, "electronic_polarisability_Å3_per_formula_unit": 17.3, "static_permittivity_tensor": [[6.98, 0, 0], [0, 7.19, 0], [0, 0, 6.32]], "electronic_permittivity_tensor": [[2.66, 0, 0], [0, 2.67, 0], [0, 0, 2.69]], "born_charges_e": [{"site": "Ag", "mean": 1.37, "tensor": [[1.46, 0.11, -0.03], [0.07, 1.21, -0.14], [-0.07, -0.09, 1.43]]}, {"site": "Ba", "mean": 2.77, "tensor": [[2.69, -0.07, -0.04], [-0.07, 2.75, 0.17], [-0.09, 0.22, 2.87]]}, {"site": "P1", "mean": 3.4, "tensor": [[3.34, 0.02, -0.52], [0, 3.16, -0.23], [-0.1, -0.02, 3.69]]}, {"site": "P2", "mean": 3.41, "tensor": [[3.16, 0.15, 0.34], [-0.45, 3.97, 0.09], [-0.01, 0.33, 3.09]]}, {"site": "P3", "mean": 3.41, "tensor": [[3.15, 0, 0.17], [0.49, 3.77, -0.07], [0.07, -0.66, 3.31]]}, {"site": "O1", "mean": -1.55, "tensor": [[-1.33, 0.3, -0.2], [0.28, -1.79, 0.62], [-0.23, 0.63, -1.55]]}, {"site": "O2", "mean": -1.58, "tensor": [[-1.43, 0.35, -0.19], [0.34, -1.49, 0.42], [-0.32, 0.59, -1.81]]}, {"site": "O3", "mean": -1.69, "tensor": [[-1.38, -0.23, 0.58], [-0.33, -1.79, 0.87], [0.57, 0.72, -1.91]]}, {"site": "O4", "mean": -1.67, "tensor": [[-1.32, 0.19, 0.59], [0.24, -1.56, -0.68], [0.63, -0.75, -2.14]]}, {"site": "O5", "mean": -1.65, "tensor": [[-0.83, -0.06, -0.06], [-0.03, -3.05, 0.12], [-0.02, 0.16, -1.09]]}, {"site": "O6", "mean": -1.61, "tensor": [[-1.81, 0.13, -0.27], [0.09, -1.38, -0.09], [-0.44, 0.01, -1.66]]}, {"site": "O7", "mean": -1.5, "tensor": [[-1.81, -0.42, 0.31], [-0.59, -1.29, 0.08], [0.22, -0.1, -1.4]]}, {"site": "O8", "mean": -1.51, "tensor": [[-1.83, 0.32, 0.49], [0.53, -1.25, -0.1], [0.26, 0.05, -1.44]]}, {"site": "O9", "mean": -1.58, "tensor": [[-2.07, 0.05, -0.46], [0.05, -1.27, -0.06], [-0.48, 0, -1.4]]}], "infrared_active_frequencies_cm-1": [39, 47, 48, 52, 60, 64, 66, 66, 71, 72, 80, 81, 83, 84, 90, 97, 100, 101, 102, 102, 105, 115, 115, 116, 119, 122, 126, 126, 127, 135, 137, 143, 145, 153, 157, 165, 178, 179, 180, 185, 192, 196, 282, 282, 295, 297, 299, 303, 307, 307, 312, 318, 319, 321, 337, 341, 345, 358, 362, 363, 376, 378, 381, 386, 387, 391, 454, 456, 458, 488, 495, 497, 498, 503, 508, 509, 511, 515, 521, 524, 524, 531, 535, 540, 630, 631, 632, 668, 673, 674, 742, 750, 763, 769, 770, 772, 845, 848, 848, 950, 958, 982, 989, 992, 1027, 1077, 1079, 1082, 1086, 1103, 1104, 1145, 1146, 1155, 1212, 1219, 1221, 1229, 1238, 1240, 1261, 1271, 1275], "permittivity_that_each_adds": [0.03, 0.02, 0.05, 0.12, 0.0, 0.01, 0.17, 0.08, 0.0, 0.03, 0.0, 0.03, 0.03, 0.01, 0.3, 0.01, 0.05, 0.08, 0.25, 0.11, 0.04, 0.2, 0.08, 0.0, 0.02, 0.0, 0.07, 0.25, 0.06, 0.43, 0.05, 0.26, 0.0, 0.16, 0.01, 0.08, 0.0, 0.03, 0.02, 0.0, 0.02, 0.0, 0.0, 0.0, 0.0, 0.0, 0.0, 0.01, 0.0, 0.0, 0.0, 0.0, 0.0, 0.03, 0.0, 0.01, 0.04, 0.0, 0.0, 0.0, 0.0, 0.01, 0.0, 0.0, 0.04, 0.0, 0.0, 0.0, 0.01, 0.13, 0.0, 0.0, 0.0, 0.0, 0.0, 0.01, 0.07, 0.0, 0.02, 0.03, 0.0, 0.0, 0.0, 0.0, 0.0, 0.0, 0.0, 0.0, 0.0, 0.02, 0.04, 0.04, 0.01, 0.0, 0.01, 0.01, 0.01, 0.0, 0.0, 0.01, 0.08, 0.1, 0.0, 0.02, 0.0, 0.02, 0.0, 0.0, 0.04, 0.0, 0.01, 0.0, 0.0, 0.01, 0.04, 0.01, 0.0, 0.01, 0.01, 0.01, 0.02, 0.0, 0.03], "other_optical_frequencies_cm-1": [39, 53, 55, 64, 71, 78, 95, 106, 109, 112, 128, 145, 161, 171, 201, 292, 296, 309, 320, 332, 357, 375, 386, 457, 488, 496, 512, 520, 530, 630, 669, 752, 777, 845, 958, 964, 1076, 1085, 1158, 1212, 1228, 1258], "highest_polar_longitudinal_frequency_cm-1": 1310}, "ground_state": {"method": "r²SCAN", "program": "dft", "energy_above_hull_meV_per_atom": 0, "magnetic_order": "none"}, "notes_on_the_results": {"notes": ["Of the 4.16 that the ions add to the mean permittivity, 0.43 comes from the vibration at 135 cm⁻¹ (kinetic energy 57% O, 19% Ba and 18% P). The lowest vibration that adds 0.1 or more is at 52 cm⁻¹ (87% Ag), and adds 0.12. The polar vibrations' mean frequency, weighted by what each adds and taken over inverse squares, is 111 cm⁻¹. That leaves out those under 48 cm⁻¹, which together add only 0.06.", "The lowest optical vibration's kinetic energy is 47% Ag, 25% O, 16% P and 11% Ba, and the highest one's 54% O and 46% P."]}, "run_times": {"this_property": ["r²SCAN DFPT Γ-point phonons, permittivity and Born charges with their ground state (56 atoms, 12 k-points, further k-points of its own for the field's response): 6.8 min on 16 vCPUs (AMD EPYC)."]}}